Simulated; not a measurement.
{"reaction": "[Ru(H₂O)₆]³⁺ + F⁻ ⇌ [RuF(H₂O)₅]²⁺ + H₂O", "what": "Binding of F⁻, to give Ru(III) with 1 × fluoride, at a net charge of +2", "ligand": {"name": "fluoride", "as_a_neutral_molecule": "HF", "SMILES_without_its_movable_protons,_and_with_its_donors_numbered": "[F-:1]"}, "about": "An equilibrium in water at 25 °C and infinite dilution, of the sort that decides what wet etches, cleans and polishes dissolve and keep in solution. A complex here has one central atom, and is given in its lowest form found, with whatever number of bound waters that has. Ions and ligands are crossed to fill series, so many of these species would really precipitate, polymerise or react further, or form too slowly to be seen, and none of that is considered.", "series": ["Binding of F⁻, to give M(III) with 1 × fluoride, at a net charge of +2", "Binding of L, with a charge of −1, to give Ru(III) with 1 × L, at a net charge of +2", "Binding of F⁻, to give Ru(III) with n × fluoride, at a net charge of +3 − n"], "method": {"solvent": "There are two models of the water, both inside a continuum. The fuller one gives each solute 12 explicit outer waters, beyond any that are bound to its centre. The other has no outer waters. The continuum has no hydrogen bonds, and hydrates small or highly charged ions too weakly, so without outer waters a reaction that neutralises charge is often too favourable by many powers of ten.", "structures": "The learned potential OrbMol-v2, with a cheap continuum and corrections from DFT, searched the number of bound waters, the donors, the protons' places, the shape and the conformation. The lowest forms were then relaxed in B3LYP-D4 by PySCF, in C-PCM water with SMD's radii, with def2-SVP on H to F, def2-TZVP on heavier atoms (less the main groups' f functions), and diffuse functions on N, chalcogens and halogens. They were ranked by their free energy in ωB97M-V, the main method, less 8 kJ/mol for each bound water, which is our estimate of its gain from outer waters. The lowest was given outer waters, as were any close second and any likely form with one or two more bound waters, which may last only among outer ones. The lowest of those was then taken, by that method and the potential's vibrations, or by DFT's own where those were in doubt. It's used in every method. The model with no outer waters uses the form from which that cluster was begun, which needn't be its own lowest. Except under its clusters, a species is described below as it is with no outer waters.", "outer_waters": "The learned potential searched about 250 arrangements of the outer waters on that form, and B3LYP-D4 relaxed the whole of the likeliest cluster in which the solute keeps its protons and ligands. Its vibrations are from one-sided differences of DFT's forces, less the potential's estimate of their anharmonic error. A solute X has the chemical potential of X(H₂O)₁₂, less that of (H₂O)₁₂ at a twelfth of the liquid's concentration. One minimum so stands for the liquid's many arrangements. Bound waters may come off as it relaxes, which leaves more than 12 outer ones, and those further ones are subtracted at water's own chemical potential. The solute's conformation isn't searched again among the waters, so it may keep an inner hydrogen bond that they would really open. A free ligand, or an ion with only water's ligands, usually has the mean of two or three independent searches. Any CCSD(T) value with outer waters is ωB97M-V's, plus what CCSD(T) changes in the reaction without them, in which each proton is for this counted as H₃O⁺ less H₂O. There is none if a species has another form among the waters.", "free_energies": "All methods share the terms for nuclear motion: a rigid rotor with B3LYP-D4's unscaled harmonic vibrations, from differences of its forces, with Grimme's free-rotor entropy for modes under about 100 cm⁻¹. Small imaginary wavenumbers, which waters' nearly free turns often give, count as real. The terms include the spin's multiplicity and the symmetry number, which for a complex and its clusters is that of its donors on the nearest ideal polyhedron, halved if it's chiral and its ligand isn't. A linear complex has the whole molecule's, if that is larger. Other forms, conformers and orbital degeneracy aren't counted. Solutes are at 1 mol/L, and water is the pure liquid.", "energies": "Final energies are single points by PySCF, in the def2-TZVPD basis with density fitting, in SMD's continuum of water at 25 °C, with SMD18's radii for Br and I and at least 2 Å for each metal. Elements past Kr have def2's scalar-relativistic core potentials, and there is no other relativity, no spin–orbit coupling and no counterpoise correction. The second continuum is C-PCM, with 1.2 times the van der Waals radii (1.32 Å for H, and at least 2.4 Å for metals) and no surface tensions. The values in a vacuum are on the same structures. There most ions with two or more negative charges don't bind their last electrons, which only the basis holds in. Open shells are unrestricted. Several fillings of the centre's open shell were tried where its levels lie close.", "water": "With outer waters, a water molecule's chemical potential is the step from (H₂O)₁₂ to (H₂O)₁₃, by the means of about 16 searches of each. Without them, it's that of one molecule in the continuum, at 55.34 mol/L.", "properties": "Charges, spins and Wiberg's bond orders are of ωB97M-V's orbitals in SMD, in intrinsic atomic orbitals that are built on the free atoms' Hartree–Fock orbitals. The frontier levels are that calculation's too, where the lowest empty one is often a diffuse state, and the dipole is about the centre of mass.", "tests": "Of 464 species that were searched again with twice the starts, 13 came out over 14 kJ/mol lower with outer waters, which is 2.5 powers of ten in a constant, and 13 as much higher. The largest fall was 25 kJ/mol. Of 925 searches of outer waters on ions that had several, 1 ended over 25 kJ/mol above their middle one, or the lower of two. Such a stray is left out, but wouldn't be noticed in a complex with a ligand, which nearly always has only one. In 189 reactions with no outer waters, ωB97M-V/def2-QZVPPD was 2.9 kJ/mol from the main method on average (4.2% of their free energies' mean size). In 189 reactions with no outer waters, ωB97M-V by Psi4 was 0.9 kJ/mol from the main method on average (1.3% of their free energies' mean size).", "runs": "The runs below include those on rival forms, whose warnings needn't apply to the forms that are used."}, "results": [{"model": "with 12 outer waters", "equation": "[Ru(H₂O)₆]³⁺ + F⁻ ⇌ [RuF(H₂O)₅]²⁺ + H₂O", "known_error": "Against 553 binding constants that were measured, or follow from measured constants, ωB97M-V's values with 12 outer waters were 2.5 powers of ten off on average (50% of their mean size), with a mean error of +1.8. The other methods' average misses were: PBE0-D3(BJ) 3.3, r²SCAN-D4 2.9, CCSD(T) 2.5 (on 131). Between like-charged cases that differ only in the ion or the ligand, the 2741 changes were off by 67% of their measured mean size, and 92% of the 1754 of a power of ten or more had the right sign. Within one oxidation state, the 2708 changes were off by 67% of their measured mean size, and 92% of the 1736 of a power of ten or more had the right sign. The check of ωB97M-V, whose marks were 2 powers of ten, 50% and 85%, was missed. For the 270 with a ligand that we class, like this one, as binding by one donor, the mean error was +0.3, with a standard deviation of 1.9. For the 51 with this case's charges, the mean error was +0.3, with a standard deviation of 2.1. For the 44 with this ligand, the mean error was +0.1, with a standard deviation of 1.5. Too few have this ion to give an error for those.", "scatter": "Independent searches of one solute's outer waters scatter by about 6 kJ/mol, which here is a standard deviation of about 1.3 in the value.", "log₁₀ K of binding": {"ωB97M-V": 2.9, "PBE0-D3(BJ)": 1.9, "r²SCAN-D4": 2.1}, "agreement": "The 3 methods agree in sign, and span 1.0, or 34% of ωB97M-V's value. They share the structures and the model of the water, whose errors aren't in that spread."}, {"model": "with no outer waters", "equation": "[Ru(H₂O)₆]³⁺ + F⁻ ⇌ [RuF(H₂O)₅]²⁺ + H₂O", "known_error": "Against 553 binding constants that were measured, or follow from measured constants, ωB97M-V's values with no outer waters were 9.3 powers of ten off on average (185% of their mean size), with a mean error of +9.3. The other methods' average misses were: PBE0-D3(BJ) 10.0, r²SCAN-D4 10.1, LC-ωPBE-D3(BJ) 10.4, CCSD(T) 9.1 (on 188). Between like-charged cases that differ only in the ion or the ligand, the 2741 changes were off by 121% of their measured mean size, and 93% of the 1754 of a power of ten or more had the right sign. Within one oxidation state, the 2708 changes were off by 120% of their measured mean size, and 93% of the 1736 of a power of ten or more had the right sign. The check of ωB97M-V, whose marks were 2 powers of ten, 50% and 85%, was missed. For the 270 with a ligand that we class, like this one, as binding by one donor, the mean error was +6.9, with a standard deviation of 5.1. For the 51 with this case's charges, the mean error was +10.5, with a standard deviation of 5.4. For the 44 with this ligand, the mean error was +14.4, with a standard deviation of 3.7. Too few have this ion to give an error for those.", "log₁₀ K of binding": {"ωB97M-V": 21.7, "PBE0-D3(BJ)": 21.7, "r²SCAN-D4": 23.4, "LC-ωPBE-D3(BJ)": 20.8}, "agreement": "The 4 methods agree in sign, and span 2.6, or 12% of ωB97M-V's value. They share the structures and the model of the water, whose errors aren't in that spread.", "in_another_continuum": {"ωB97M-V in C-PCM": 28.1}}], "free_energy's_parts_kJ_per_mol": {"ωB97M-V energy in a vacuum": -1390.5, "ωB97M-V SMD solvation": 1282.6, "B3LYP-D4 nuclear motion, with spin and symmetry": -15.8, "total with no outer waters": -123.7, "ωB97M-V change to the model with outer waters": 107.0, "total with 12 outer waters": -16.7}, "species": [{"species": "[Ru(H₂O)₆]³⁺", "spin": "doublet", "spins_tried": ["doublet"], "ωB97M-V_⟨S²⟩": 0.752, "coordination_number": 6, "shape": "octahedral", "bonds_to_the_centre": [{"donor": "H₂O", "B3LYP-D4_lengths_Å": [2.025, 2.026, 2.033, 2.034, 2.084, 2.084], "ωB97M-V_bond_orders": [0.41, 0.41, 0.41, 0.41, 0.35, 0.35]}], "ωB97M-V_charges_e": {"Ru": 1.47, "H₂O, on average": 0.26}, "ωB97M-V_spin_on_the_centre": 0.92, "most_positive_proton": {"on": "O", "ωB97M-V_charge_e": 0.459, "B3LYP-D4_bond_length_Å": 0.975}, "ωB97M-V_levels_eV": {"highest filled": -10.667, "lowest empty": -1.834}, "ωB97M-V_dipole_D": 0.03, "ωB97M-V_SMD_solvation_energy_kJ_per_mol": -1990.6, "B3LYP-D4_zero_point_energy_kJ_per_mol": 409.2, "symmetry_number": 24, "searched": {"relaxations by the learned potential": 396, "constitutions ranked by DFT": 6, "forms that DFT began to relax": 10}, "its_clusters_with_outer_waters": [{"hydrogen_bonds_given_to_the_outer_waters": 12, "hydrogen_bonds_taken_from_them": 2, "ωB97M-V_charge_on_them_e": 0.99, "B3LYP-D4_bonds_to_the_centre_Å": {"H₂O": [2.018, 2.02, 2.039, 2.05, 2.105, 2.11]}, "ωB97M-V_chemical_potential_less_that_with_no_outer_waters_kJ_per_mol": -108.7}, {"hydrogen_bonds_given_to_the_outer_waters": 12, "hydrogen_bonds_taken_from_them": 2, "ωB97M-V_charge_on_them_e": 0.98, "B3LYP-D4_bonds_to_the_centre_Å": {"H₂O": [2.026, 2.027, 2.041, 2.057, 2.096, 2.103]}, "ωB97M-V_chemical_potential_less_that_with_no_outer_waters_kJ_per_mol": -104.3}, {"hydrogen_bonds_given_to_the_outer_waters": 12, "hydrogen_bonds_taken_from_them": 2, "ωB97M-V_charge_on_them_e": 1.02, "B3LYP-D4_bonds_to_the_centre_Å": {"H₂O": [2.021, 2.027, 2.031, 2.058, 2.094, 2.121]}, "ωB97M-V_chemical_potential_less_that_with_no_outer_waters_kJ_per_mol": -104.6}]}, {"species": "F⁻", "spin": "singlet", "ωB97M-V_most_negative_donor's_charge_e": -1.0, "ωB97M-V_levels_eV": {"highest filled": -10.196, "lowest empty": 3.901}, "ωB97M-V_dipole_D": 0.0, "ωB97M-V_SMD_solvation_energy_kJ_per_mol": -358.7, "B3LYP-D4_zero_point_energy_kJ_per_mol": 0.0, "symmetry_number": 1, "its_clusters_with_outer_waters": [{"hydrogen_bonds_given_to_the_outer_waters": 0, "hydrogen_bonds_taken_from_them": 5, "ωB97M-V_charge_on_them_e": -0.36, "ωB97M-V_chemical_potential_less_that_with_no_outer_waters_kJ_per_mol": -73.5}, {"hydrogen_bonds_given_to_the_outer_waters": 0, "hydrogen_bonds_taken_from_them": 4, "ωB97M-V_charge_on_them_e": -0.35, "ωB97M-V_chemical_potential_less_that_with_no_outer_waters_kJ_per_mol": -68.4}, {"hydrogen_bonds_given_to_the_outer_waters": 0, "hydrogen_bonds_taken_from_them": 4, "ωB97M-V_charge_on_them_e": -0.33, "ωB97M-V_chemical_potential_less_that_with_no_outer_waters_kJ_per_mol": -70.5}]}, {"species": "[RuF(H₂O)₅]²⁺", "spin": "doublet", "spins_tried": ["doublet"], "ωB97M-V_⟨S²⟩": 0.752, "coordination_number": 6, "shape": "octahedral", "opposite_each_other": ["F and H₂O", "H₂O and H₂O", "H₂O and H₂O"], "bonds_to_the_centre": [{"donor": "F", "B3LYP-D4_lengths_Å": [1.927], "ωB97M-V_bond_orders": [0.55]}, {"donor": "H₂O", "B3LYP-D4_lengths_Å": [2.039, 2.04, 2.062, 2.091, 2.094], "ωB97M-V_bond_orders": [0.39, 0.39, 0.35, 0.34, 0.33]}], "ωB97M-V_charges_e": {"Ru": 1.47, "F": -0.62, "H₂O, on average": 0.23}, "ωB97M-V_spin_on_the_centre": 0.9, "most_positive_proton": {"on": "O", "ωB97M-V_charge_e": 0.455, "B3LYP-D4_bond_length_Å": 0.974}, "ωB97M-V_levels_eV": {"highest filled": -10.021, "lowest empty": -1.236}, "ωB97M-V_dipole_D": 13.14, "ωB97M-V_SMD_solvation_energy_kJ_per_mol": -1035.8, "B3LYP-D4_zero_point_energy_kJ_per_mol": 342.5, "symmetry_number": 4, "searched": {"relaxations by the learned potential": 396, "constitutions ranked by DFT": 9, "forms that DFT began to relax": 10}, "B3LYP-D4_harmonic_wavenumbers_cm⁻¹": "85 122 138 147 161 169 175 190 195 197 204 214 232 237 385 427 431 436 439 474 514 531 552 614 628 758 778 790 817 839 1588 1590 1596 1601 1608 3694 3699 3704 3709 3711 3773 3774 3775 3778 3784", "B3LYP-D4_atoms_Å": "Ru 0.000 0.000 0.000; F 0.040 1.657 -0.983; O 1.775 -0.595 -0.938; O 1.028 0.889 1.520; O -1.031 -0.878 -1.526; O -0.057 -1.779 1.042; O -1.825 0.566 0.850; H 2.372 0.144 -1.155; H 0.778 -2.264 1.173; H 0.556 1.022 2.363; H -0.585 -1.602 -2.003; H -2.128 1.435 0.528; H -0.542 -1.802 1.886; H -1.943 -1.166 -1.339; H 1.912 0.536 1.730; H -1.807 0.640 1.821; H 2.312 -1.226 -0.427", "its_clusters_with_outer_waters": [{"hydrogen_bonds_given_to_the_outer_waters": 10, "hydrogen_bonds_taken_from_them": 2, "ωB97M-V_charge_on_them_e": 0.78, "B3LYP-D4_bonds_to_the_centre_Å": {"F": [1.979], "H₂O": [2.029, 2.031, 2.043, 2.093, 2.126]}, "ωB97M-V_chemical_potential_less_that_with_no_outer_waters_kJ_per_mol": -78.7}], "the_first_cluster's_B3LYP-D4_atoms_Å": "Ru 0.000 0.000 0.000; F -0.006 1.504 -1.287; O 1.497 -1.021 -1.112; O 1.423 0.937 1.101; O -1.454 -0.921 -1.078; O -0.017 -1.559 1.320; O -1.534 0.963 1.049; H 2.246 -0.424 -1.422; H 0.874 -1.963 1.470; H 1.207 1.250 2.023; H -1.134 -1.648 -1.682; H -1.298 1.901 1.303; H -0.490 -1.347 2.177; H -2.272 -1.220 -0.574; H 2.357 0.581 1.089; H -1.687 0.484 1.905; H 1.933 -1.675 -0.515; O -3.647 -1.609 0.191; H -3.656 -1.890 1.135; H -4.168 -2.276 -0.281; O -0.173 -2.572 -2.715; H 0.622 -2.156 -2.319; H -0.116 -3.510 -2.475; O -3.764 -2.290 2.901; H -4.623 -2.049 3.283; H -3.642 -3.226 3.127; O 0.895 1.953 3.500; H 1.668 2.364 3.917; H 0.439 1.444 4.213; O 3.889 -0.039 0.906; H 3.988 0.178 -0.056; H 4.617 0.400 1.371; O -1.588 -0.657 3.188; H -2.385 -1.224 3.289; H -1.304 -0.327 4.070; O 2.197 2.894 -1.775; H 1.345 2.441 -1.560; H 2.391 3.447 -1.004; O -0.860 3.389 1.925; H -0.186 3.038 2.552; H -0.359 3.912 1.280; O -0.478 0.508 5.410; H 0.052 -0.054 5.998; H -1.038 1.037 6.001; O 5.043 0.077 -3.955; H 4.792 -0.734 -4.424; H 5.990 -0.030 -3.773; O 3.539 0.534 -1.702; H 3.165 1.449 -1.779; H 4.082 0.368 -2.509; O 2.509 -2.386 1.047; H 2.965 -3.232 1.172; H 3.180 -1.674 1.164"}], "run_times": ["a search by a learned potential (OrbMol-v2, with a cheap continuum), with single points by B3LYP-D4 in C-PCM water in PySCF, 5 runs (3 to 19 atoms): 18 to 195 s each on 8 vCPUs (AMD EPYC).", "relaxation of the likeliest forms by B3LYP-D4 in C-PCM water, in PySCF, 4 runs (17 to 19 atoms): 690 to 863 s each on 8 vCPUs (AMD EPYC, Intel Xeon).", "a search by a learned potential (OrbMol-v2, with a cheap continuum), with single points and forces by B3LYP-D4 in C-PCM water in PySCF, 2 runs (17 to 19 atoms): 160 to 176 s each on 8 vCPUs (AMD EPYC, Intel Xeon).", "relaxation of the likeliest forms by B3LYP-D4 in C-PCM water, in PySCF (3 atoms): 17 s on 4 vCPUs (AMD EPYC).", "vibrations by B3LYP-D4 in C-PCM water, in PySCF (3 atoms): 5 s on 4 vCPUs (AMD EPYC).", "def2-TZVPD single points in PySCF, in four functionals in SMD water, and in ωB97M-V also in C-PCM and a vacuum, 10 runs (1 to 19 atoms): 8 to 653 s each on 4 vCPUs (AMD EPYC, Intel Xeon).", "vibrations by B3LYP-D4 in C-PCM water, in PySCF, 2 runs (17 to 19 atoms): 233 to 388 s each on 16 vCPUs (AMD EPYC).", "a search of outer waters by a learned potential (OrbMol-v2, with a cheap continuum), 7 runs (37 to 55 atoms): 409 to 1,204 s each on 32 vCPUs (AMD EPYC).", "relaxation with outer waters by B3LYP-D4 in C-PCM water, in PySCF, 7 runs (37 to 55 atoms): 219 to 1,447 s each on 16 vCPUs (AMD EPYC, Intel Xeon).", "vibrations with outer waters by B3LYP-D4 in C-PCM water, in PySCF, 15 runs (37 to 55 atoms): 590 to 1,764 s each on 32 vCPUs (AMD EPYC, Intel Xeon).", "def2-TZVPD single points in PySCF, in three functionals in SMD water, 4 runs (53 to 55 atoms): 1,145 to 2,246 s each on 16 vCPUs (AMD EPYC).", "single point by B3LYP-D4 in C-PCM water, in PySCF (1 atoms): 10 s on 4 vCPUs (AMD EPYC).", "def2-TZVPD single points in PySCF, in three functionals in SMD water, 3 runs (37 atoms): 510 to 528 s each on 8 vCPUs (AMD EPYC)."]}